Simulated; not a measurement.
{"formula": "InGaP2", "space_group": "I-42d", "property": "point defect", "of": {"defect": "In vacancy"}, "method": {"name": "HSE06 supercell at one k-point, with the atoms held where r²SCAN left them after a search in PBEsol, and corrected for its size", "program": "VASP 6.6.1, with our DFT code for the band gap and the permittivities, and pydefect 0.10.1 for the correction", "known_error": "This sort of defect wasn't checked systematically, but donors' levels deeper than 0.1 eV were 0.3 eV from measured ones on average, and anion vacancies' 0.5 eV."}, "notes": ["Charges from +3 to −3 were calculated, in a supercell of 48 atoms whose images lie 10.6 Å apart. There, at one mean-value k-point, away from Γ, VASP relaxed 43 defect structures with PBEsol, and then, with r²SCAN, the best at each charge that the defect held. A relaxation stops, often at its first step in the second functional, once it is predicted to gain under 4 meV more in the first or 8 meV in the second, and that gain is counted. One that runs out of steps may have up to 50 meV left. The size correction (after Kumagai and Oba) uses a static permittivity of 12.1 to 12.2 by axis.", "At a charge of −1 or above, the vacancy's holes can bond the anions around it in many ways. So further starting structures brought those anions together, or moved one towards the empty site. The most promising new structures, if any, were also relaxed in r²SCAN, and count where it finds them clearly lower. A still lower one isn't ruled out.", "The remaining notes are on the crystal's structure and ground state.", "The gap in r²SCAN is typically 20 to 30% too narrow, by our tests."], "caution": "Some of these results are doubtful; see the notes after them.", "structure": {"cell": {"a": 5.69, "c": 11.279}, "sites": [["In", "4a", 0, 0, 0], ["Ga", "4b", 0, 0, 0.5], ["P", "8d", 0.2771, 0.25, 0.125]], "relaxed_in": "r²SCAN", "starting_structure": "a calculated one from the Alexandria database"}, "values": {"host_band_gap_eV": 1.97, "stable_charges": null, "transition_levels": [{"charges": "+3/+1", "above_valence_band_eV": 0.47, "below_conduction_band_eV": 1.5}, {"charges": "+1/-2", "above_valence_band_eV": null, "below_conduction_band_eV": null}, {"charges": "-2/-3", "above_valence_band_eV": 1.19, "below_conduction_band_eV": 0.78}]}, "ground_state": {"method": "r²SCAN", "program": "our DFT code", "energy_above_hull_meV_per_atom": 12, "magnetic_order": "none"}, "notes_on_the_results": {"notes": ["VASP then ran HSE06 on seven of the defect's structures and on the perfect cell, with the atoms held. Those are the states that were stable in r²SCAN or might become so, and the hybrid hasn't tested any other charge. The valence-band top is the perfect cell's highest level, moved by r²SCAN's step from its k-point to the true top, and the gap of 2.0 eV is HSE06's by our DFT code.", "The study in r²SCAN has these doubts. The closed shell at a charge of −1 came out unstable beside a stable open one, from whose structure it wasn't started. So a lower form or spin of it may have been missed, and its energy and levels aren't settled. That charge may be the lowest in mid-gap, so the energy there isn't settled. The hybrid ran only on its structures, so a level beside a charge of −1 isn't settled here either.", "As the Fermi level rises through the gap, the defect's charge seems to go from +3 to +1, then −2, then −3. (+3/+1) lies 0.47 eV above the valence-band top and 1.50 eV below the conduction-band bottom. It takes more than one electron at once (negative U), and there the charge +2 lies 0.12 eV higher. (+1/−2) isn't settled, and came out 1.07 eV above the valence-band top and 0.90 eV below the conduction-band bottom. It takes more than one electron at once (negative U), and there the charge 0 lies 0.33 eV higher and −1 lies 0.54 eV higher. (−2/−3) lies 1.19 eV above the valence-band top and 0.78 eV below the conduction-band bottom.", "Counting from the valence-band top, the study from r²SCAN's energies, in the same gap, has (+3/+1) at 0.37 eV; (+1/−2) at 0.94 eV; (−2/−3) at 1.22 eV. Not all of that study's levels are settled.", "At a charge of −3, its 4 nearest P (at first 2.55 Å away) move about 0.25 Å inwards. At a charge of −2, with one unpaired electron and 53% of the atoms' spin on one P, its 4 nearest P (at first 2.55 Å away) move by 0.1 to 0.3 Å inwards. At a charge of +1, one P atom nearby moves 2.6 Å, into the empty site, and then has 3 P at 2.25 to 2.31 Å. At a charge of +3, one P atom nearby moves 2.6 Å, into the empty site, and then has 3 P at 2.26 to 2.28 Å.", "At a charge of +1 and +3 it has in effect become P on In's site beside a vacancy of P. No barrier to that change was calculated, so a plain vacancy may persist, with other levels. Only the nearest neighbours are listed, so longer bonds may be left out.", "The remaining notes are on the crystal's structure and ground state.", "Learned potentials relaxed some other structures of this formula and put them higher, and DFT didn't calculate them, so one may still be lower."]}, "run_times": {"this_property": ["Our DFT code, r²SCAN single point (8 atoms, 75 k-points): 7 s on 4 vCPUs (AMD EPYC).", "Our DFT code, HSE06 single point with band energies (8 atoms, 75 k-points, bands at 3 k-points): 41 s on 16 vCPUs (Intel Xeon).", "Our DFT code, r²SCAN single point with band energies (8 atoms, 5×5×5 k-mesh, bands at 4 k-points): 5 s on 4 vCPUs (AMD EPYC).", "Our DFT code, r²SCAN DFPT Γ-point phonons, permittivity and Born charges with their ground state (8 atoms, 75 k-points, 8×8×8 k-mesh for the density and further k-points of its own for the field's response): 34 s on 16 vCPUs (AMD EPYC).", "pydefect, finite-size charge corrections, 55 runs: 2 to 3 s each on 4 vCPUs, summing to 1.9 min.", "Its runs, timed or not, include those on the perfect crystal, and the semilocal search for the defect's structures."]}}